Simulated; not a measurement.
{"material": "amorphous SiO₂/largely crystalline HfO₂ with an oxide layer of 50% Ge and 50% Ho", "family": "dipole layers between amorphous silica and largely crystalline hafnia", "design": {"dopant": "Ho", "codopant": "Ge", "share": 50}, "added_cations_1e14_per_cm2": {"Ge": 3.63, "Ho": 3.63}, "method": "Learned potentials made this structure. NEP89 quenched the two films, and PET-MAD relaxed them, and then, with every mass set to 25 u, melted the middle of the stack at 5000 K, held it at 3200 K for 4.5 ps, cooled it to 1400 K in 9 ps and then to 100 K, and relaxed it. r²SCAN in our DFT code at 500 eV (PAW, Γ point, dipole correction) then relaxed it for up to 12 steps, towards 0.12 eV/Å. Atoms tagged 0 stayed where the potentials put them, and those tagged 2 moved as one body. The undoped stacks' and crystalline oxides' values were calculated beforehand in our DFT code, with the same PAW files. A threshold shift is the vacuum step of a blank, which is the same stack with a layer of HfO₂, less this stack's. The learned potential is poor for open 4f shells, so it melted Y in place of Ho, and only the DFT relaxation tells the two apart. There Ho is trivalent, with its 4f electrons held in the core, so their levels are left out of the gap.", "check_against_measurements": "This method missed its check: for six elements, differences between mean shifts were 0.32 V off, where 0.25 was allowed and predicting no change gives 0.44. That supports a large change's direction, and not its size. The other quantities are unchecked. No measured shift was compared for Ge. No measured shift was compared for Ho.", "limits": "There is no silicon channel, gate metal or fixed charge, and the layer was put at the interface by hand. The potentials have no explicit long-range electrostatics. PET-MAD's energies favour large dipoles more than r²SCAN's do, so it probably exaggerates differences between layers. The slab's free faces can set its gap. The melt's height is fixed by an assumed volume for each oxide, which the added thickness mostly repeats.", "note": "This is one small glass. Its step scatters from glass to glass by 0.6 to 1.2 V, depending on the layer, so only the mean of many is a prediction. A state's shares are as our DFT code divides it among the atoms, and another division would give other shares.", "caution": "Some of these results are doubtful; see the notes after them.", "zero_of_the_shifts": "The blank only adds HfO₂ to HfO₂, which should shift nothing, yet its vacuum step lies 0.26 ± 0.05 V from that of the stack with no layer, for an unknown cause. So the zero of these shifts is unsure by about that much, and those from the blank were mostly more negative than the measured ones. This layer's mean shift is negative from the blank and positive from the stack with no layer, so the calculation doesn't show which way it moves a threshold.", "threshold_shift_of_all_cells_V": {"mean": -0.225, "standard_error": 0.069, "cells": 126, "mean_from_the_stack_with_no_layer": 0.033}, "r2SCAN": {"vacuum_step_hafnia_less_silica_eV": -1.217, "slab_gap_eV": 3.919, "highest_filled_state_shares": {"Si": 0.0, "O": 0.95, "Hf": 0.05, "Ho": 0.0, "Ge": 0.0}, "lowest_empty_state_shares": {"Si": 0.0, "O": 0.46, "Hf": 0.47, "Ho": 0.01, "Ge": 0.05}, "threshold_shift_V": -0.175, "largest_force_left_eV_per_angstrom": 0.059, "dopants": {"Ge": {"effective_coordination_number": 3.95, "oxygen_bond_angstrom": 1.75, "share_of_its_oxygens_on_Si": 0.13, "share_of_its_oxygens_on_Hf": 0.73}, "Ho": {"effective_coordination_number": 5.47, "oxygen_bond_angstrom": 2.257, "share_of_its_oxygens_on_Si": 0.29, "share_of_its_oxygens_on_Hf": 0.53}}, "Si_O_Si_bridges": 45, "oxygens_on_one_Si": 6, "O_O_bonds": 0}, "structure_from_the_learned_potentials": {"cell_angstrom": [10.5, 10.5, 29.0], "elements": "Si O O O O O O O O O Si Si O Si O O O O O Si O O Si Si Si O O Si O O O O O Si Si Si Si O O O Si O Si O O Si O Si O O O O O O O Si Si O O Si O Si Si O O Si O O O O O Si Hf Hf O Hf Hf O O O Hf O Hf O O O O O O O O O O O Hf Hf O O O O O O O O O O O Hf O O O Hf O Hf Hf O Hf O O Hf O Hf Hf O O Hf O O Hf O O Hf Hf O Hf O O O Hf O Hf O O Hf O O O O O Ho O O Ho Ho O O O Ge Ge O Ge O Ho O O Ge", "tags": "0100100000001111101000011001101000111101010101101010101100100110000111101112121222122222222111221122211212211212121112121222111221112121111212211111111111111111111111", "positions_angstrom": [[1.001, 0.464, 6.166], [0.656, 9.321, 10.009], [0.733, 9.462, 5.54], [10.414, 1.648, 5.825], [3.259, 7.235, 10.649], [9.079, 9.995, 8.504], [3.467, 5.588, 7.378], [7.79, 6.24, 5.178], [2.524, 7.428, 5.553], [0.857, 7.606, 7.491], [3.625, 1.691, 6.63], [9.263, 5.832, 5.761], [7.648, 0.711, 12.613], [4.569, 8.196, 10.47], [6.467, 2.869, 12.014], [9.401, 2.403, 12.083], [7.405, 7.9, 12.745], [1.061, 4.887, 7.728], [9.561, 8.84, 12.072], [0.24, 6.236, 8.121], [2.949, 3.075, 7.117], [9.174, 3.035, 7.858], [0.988, 7.881, 5.889], [9.098, 5.695, 10.572], [2.505, 3.978, 11.166], [4.939, 6.402, 5.23], [7.831, 2.153, 5.8], [0.268, 1.729, 11.464], [10.497, 6.035, 9.741], [4.55, 7.909, 7.31], [4.859, 1.538, 10.294], [6.599, 3.22, 7.858], [0.977, 0.293, 7.772], [2.572, 4.368, 7.991], [7.827, 1.994, 11.627], [0.036, 10.478, 9.022], [2.536, 6.872, 12.04], [7.457, 9.428, 10.445], [10.41, 6.859, 5.168], [4.976, 8.686, 11.91], [3.802, 6.824, 6.345], [7.849, 2.191, 10.004], [9.294, 2.764, 6.234], [8.159, 4.711, 9.686], [5.089, 1.95, 5.962], [8.113, 8.332, 11.399], [2.734, 4.119, 9.572], [7.906, 3.385, 8.835], [0.758, 0.316, 12.183], [3.947, 0.714, 7.863], [4.517, 1.196, 12.878], [9.305, 6.053, 7.385], [10.479, 1.319, 9.928], [6.349, 5.993, 7.34], [9.152, 5.272, 12.149], [4.958, 2.284, 11.738], [7.565, 9.588, 8.834], [6.233, 4.165, 5.403], [1.977, 5.357, 11.864], [6.339, 5.727, 5.733], [6.504, 0.295, 8.608], [4.941, 0.421, 9.102], [0.584, 9.284, 11.624], [2.498, 0.951, 5.718], [7.126, 8.416, 7.815], [6.422, 2.822, 6.271], [9.533, 4.225, 5.508], [1.488, 8.114, 12.299], [5.612, 7.252, 9.632], [3.936, 3.544, 11.787], [4.319, 9.523, 9.6], [5.906, 7.376, 8.045], [1.724, 3.678, 19.6], [8.881, 5.401, 19.201], [10.303, 6.425, 14.596], [8.82, 7.09, 23.403], [5.32, 8.533, 19.696], [1.817, 8.344, 21.818], [2.255, 8.368, 18.596], [1.82, 0.369, 22.013], [3.569, 9.756, 22.302], [5.319, 8.344, 21.821], [8.896, 4.937, 14.183], [0.072, 5.94, 23.826], [3.569, 3.133, 23.774], [8.82, 5.617, 22.017], [0.069, 8.38, 23.775], [5.318, 3.094, 21.817], [7.065, 3.132, 23.773], [7.069, 8.382, 23.778], [3.571, 0.693, 23.827], [4.47, 3.229, 17.577], [4.625, 6.671, 19.501], [7.024, 4.712, 20.053], [3.57, 4.505, 22.302], [0.069, 9.755, 22.305], [0.989, 0.269, 17.499], [1.763, 5.547, 18.511], [0.07, 3.132, 23.772], [7.068, 0.693, 23.832], [1.82, 3.095, 21.817], [7.071, 9.513, 20.151], [3.726, 9.682, 20.201], [3.57, 5.942, 23.829], [3.514, 4.348, 20.166], [8.818, 8.344, 21.821], [5.321, 0.369, 22.013], [1.963, 10.32, 19.31], [4.949, 4.602, 14.628], [5.318, 5.619, 22.014], [10.5, 4.452, 20.201], [7.069, 9.755, 22.307], [4.109, 9.754, 14.935], [1.821, 7.089, 23.401], [5.264, 4.84, 19.162], [5.709, 1.612, 15.41], [3.488, 8.743, 16.693], [8.818, 0.368, 22.018], [7.651, 7.176, 18.998], [5.32, 1.84, 23.401], [10.23, 7.079, 19.856], [8.819, 1.84, 23.402], [5.319, 7.09, 23.403], [7.068, 5.943, 23.827], [3.436, 0.111, 17.563], [2.895, 1.991, 17.227], [5.302, 8.601, 17.698], [0.07, 0.692, 23.828], [1.82, 1.842, 23.4], [9.59, 6.119, 17.432], [0.16, 9.778, 20.122], [5.947, 3.678, 15.981], [7.068, 4.506, 22.302], [9.184, 1.532, 16.554], [0.07, 4.506, 22.301], [7.678, 3.404, 14.957], [2.401, 1.79, 19.328], [6.191, 5.193, 17.339], [8.878, 8.688, 19.651], [1.822, 5.62, 22.01], [1.676, 6.982, 19.834], [3.565, 8.383, 23.772], [8.818, 3.094, 21.818], [0.798, 6.046, 16.323], [1.877, 7.713, 16.116], [7.161, 9.125, 15.187], [7.698, 6.311, 14.929], [8.362, 7.117, 10.411], [2.41, 5.024, 15.598], [5.525, 8.277, 13.838], [2.916, 1.839, 15.252], [3.539, 6.782, 13.359], [7.76, 0.852, 14.745], [9.014, 8.167, 14.259], [10.217, 4.104, 15.571], [9.774, 10.036, 15.094], [1.068, 3.074, 17.626], [3.725, 5.829, 14.879], [4.254, 0.978, 14.58], [8.756, 3.666, 18.147], [9.88, 3.12, 16.978], [8.988, 9.327, 17.727], [6.95, 7.298, 16.838], [4.635, 7.15, 15.691], [1.429, 2.83, 11.541], [9.975, 10.415, 16.783]]}, "structure_after_r2SCAN": {"cell_angstrom": [10.5, 10.5, 29.0], "elements": "Si O O O O O O O O O Si Si O Si O O O O O Si O O Si Si Si O O Si O O O O O Si Si Si Si O O O Si O Si O O Si O Si O O O O O O O Si Si O O Si O Si Si O O Si O O O O O Si Hf Hf O Hf Hf O O O Hf O Hf O O O O O O O O O O O Hf Hf O O O O O O O O O O O Hf O O O Hf O Hf Hf O Hf O O Hf O Hf Hf O O Hf O O Hf O O Hf Hf O Hf O O O Hf O Hf O O Hf O O O O O Ho O O Ho Ho O O O Ge Ge O Ge O Ho O O Ge", "tags": "0100100000001111101000011001101000111101010101101010101100100110000111101112121222122222222111221122211212211212121112121222111221112121111212211111111111111111111111", "positions_angstrom": [[1.001, 0.464, 6.166], [0.675, 9.338, 9.995], [0.733, 9.462, 5.54], [10.414, 1.648, 5.825], [3.258, 7.294, 10.615], [9.079, 9.995, 8.504], [3.467, 5.588, 7.378], [7.79, 6.24, 5.178], [2.524, 7.428, 5.553], [0.857, 7.606, 7.491], [3.625, 1.691, 6.63], [9.263, 5.832, 5.761], [7.652, 0.745, 12.582], [4.579, 8.237, 10.458], [6.49, 2.924, 11.978], [9.416, 2.433, 12.063], [7.446, 7.92, 12.717], [1.061, 4.887, 7.728], [9.585, 8.87, 12.034], [0.24, 6.236, 8.121], [2.949, 3.075, 7.117], [9.174, 3.035, 7.858], [0.988, 7.881, 5.889], [9.099, 5.718, 10.531], [2.516, 4.019, 11.161], [4.939, 6.402, 5.23], [7.831, 2.153, 5.8], [0.283, 1.761, 11.448], [10.508, 6.056, 9.734], [4.55, 7.909, 7.31], [4.878, 1.637, 10.216], [6.599, 3.22, 7.858], [0.977, 0.293, 7.772], [2.572, 4.368, 7.991], [7.843, 2.031, 11.614], [0.034, 10.487, 9.021], [2.551, 6.92, 12.009], [7.463, 9.451, 10.443], [10.41, 6.859, 5.168], [5.021, 8.723, 11.884], [3.802, 6.824, 6.345], [7.858, 2.199, 9.992], [9.294, 2.764, 6.234], [8.159, 4.727, 9.659], [5.089, 1.95, 5.962], [8.141, 8.35, 11.369], [2.748, 4.139, 9.568], [7.906, 3.385, 8.835], [0.78, 0.352, 12.165], [3.947, 0.714, 7.863], [4.548, 1.22, 12.752], [9.305, 6.053, 7.385], [10.476, 1.333, 9.918], [6.349, 5.993, 7.34], [9.159, 5.306, 12.097], [4.984, 2.355, 11.668], [7.565, 9.588, 8.834], [6.233, 4.165, 5.403], [1.988, 5.405, 11.844], [6.339, 5.727, 5.733], [6.504, 0.295, 8.608], [4.95, 0.454, 9.094], [0.611, 9.323, 11.609], [2.498, 0.951, 5.718], [7.126, 8.416, 7.815], [6.422, 2.822, 6.271], [9.533, 4.225, 5.508], [1.516, 8.166, 12.292], [5.614, 7.276, 9.63], [3.957, 3.606, 11.771], [4.316, 9.573, 9.614], [5.906, 7.376, 8.045], [1.834, 3.847, 19.404], [8.984, 5.58, 19.037], [10.339, 6.55, 14.477], [8.94, 7.322, 23.194], [5.465, 8.739, 19.503], [1.937, 8.576, 21.61], [2.371, 8.522, 18.454], [1.94, 0.602, 21.804], [3.689, 9.988, 22.093], [5.439, 8.576, 21.612], [8.927, 5.053, 14.12], [0.193, 6.172, 23.617], [3.689, 3.365, 23.564], [8.94, 5.85, 21.808], [0.19, 8.612, 23.566], [5.438, 3.326, 21.608], [7.186, 3.364, 23.564], [7.189, 8.614, 23.569], [3.691, 0.925, 23.618], [4.536, 3.348, 17.413], [4.806, 6.854, 19.279], [7.144, 4.914, 19.891], [3.69, 4.737, 22.093], [0.19, 9.987, 22.096], [1.093, 0.425, 17.318], [1.845, 5.732, 18.292], [0.19, 3.364, 23.562], [7.189, 0.925, 23.623], [1.94, 3.327, 21.608], [7.198, 9.738, 19.946], [3.862, 9.89, 19.998], [3.69, 6.174, 23.62], [3.587, 4.602, 19.97], [8.939, 8.576, 21.612], [5.442, 0.601, 21.804], [2.073, 10.489, 19.14], [5.038, 4.696, 14.519], [5.438, 5.851, 21.805], [10.637, 4.668, 20.002], [7.189, 9.987, 22.098], [4.177, 9.82, 14.805], [1.941, 7.322, 23.192], [5.378, 5.001, 19.012], [5.758, 1.699, 15.279], [3.548, 8.864, 16.572], [8.939, 0.6, 21.809], [7.739, 7.364, 18.841], [5.44, 2.072, 23.192], [10.34, 7.269, 19.678], [8.939, 2.072, 23.193], [5.439, 7.322, 23.194], [7.188, 6.175, 23.618], [3.505, 0.258, 17.38], [2.948, 2.127, 17.038], [5.398, 8.802, 17.516], [0.19, 0.925, 23.618], [1.941, 2.074, 23.191], [9.646, 6.292, 17.268], [0.248, 9.991, 19.925], [6.021, 3.767, 15.873], [7.188, 4.738, 22.093], [9.251, 1.654, 16.434], [0.191, 4.738, 22.092], [7.752, 3.486, 14.882], [2.5, 1.955, 19.151], [6.292, 5.307, 17.201], [8.992, 8.875, 19.454], [1.942, 5.852, 21.801], [1.775, 7.119, 19.666], [3.686, 8.615, 23.563], [8.939, 3.326, 21.609], [0.876, 6.166, 16.186], [1.936, 7.831, 15.975], [7.205, 9.238, 15.095], [7.741, 6.44, 14.868], [8.372, 7.145, 10.366], [2.474, 5.098, 15.49], [5.586, 8.324, 13.791], [2.966, 1.922, 15.075], [3.599, 6.841, 13.286], [7.799, 0.917, 14.69], [9.04, 8.27, 14.206], [10.29, 4.219, 15.438], [9.836, 10.17, 14.918], [1.132, 3.212, 17.469], [3.801, 5.899, 14.795], [4.313, 1.042, 14.454], [8.851, 3.829, 18.02], [9.942, 3.242, 16.841], [9.11, 9.449, 17.52], [6.988, 7.416, 16.731], [4.691, 7.221, 15.622], [1.44, 2.868, 11.518], [10.086, 10.555, 16.596]]}, "notes_on_the_results": {"known_limit": "Where our DFT code holds a lanthanide's 4f shell in the core, it uses pslibrary's PAW files with an added f projector. That projector was set by agreement with VASP, so a repeat in VASP isn't wholly independent. "}, "run_times": ["melt and quench of 2 cells with the learned potential PET-MAD, 64 runs (166 atoms): 2,345 to 5,804 s each on 4 vCPUs (AMD EPYC, Intel Xeon).", "r²SCAN relaxation in our DFT code, 127 runs (166 atoms): 104 to 1,293 s each on 16 vCPUs (AMD EPYC, Intel Xeon).", "HSE06 single point in our DFT code, 4 runs (166 atoms): 643 to 992 s each on 16 vCPUs (AMD EPYC)."]}